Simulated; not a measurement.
{"formula": "Gd2OSeF2", "space_group": "P6_3/m", "property": "lattice thermal conductivity", "of": {"temperature_K": 300}, "method": {"name": "the phonons' Boltzmann equation with three-phonon, four-phonon and isotope scattering but none by spins, and wave-like tunnelling between branches, on forces from r²SCAN", "program": "The DFT code, phono3py 4.13 and FourPhonon 1.3, with our own scripts for the force constants", "known_error": "In our test of r²SCAN near 300 K on 44 crystals that are bonded in three dimensions, it lay typically 13% above single crystals' measured values and 50% above polycrystals', and one in ten was off by a factor of 2. None of those was a metal or a magnet, or held hydrogen."}, "notes": ["The crystal is taken as perfectly ordered, and any mixing of its elements on one kind of site, as in a solid solution, would usually lower the conductivity, and greatly if their masses differ widely.", "The conductivity is a mean over directions, for the perfect lattice as it is at 0 K, whether or not that survives to this temperature.", "The force constants were fitted to the forces in 40 randomly displaced supercells, with Born charges found by perturbation theory with PBEsol, on the crystal as relaxed in that.", "The strongest bonds set the cubic forces' share, which says little of a loosely held atom.", "The carriers' medians are weighted by the heat that each mode carries, and that of the free path needn't be the product of the other two. These medians follow whichever modes still carry the heat, so more scattering can raise them.", "The carriers' speed along a direction is only its part that way, and the figures that name no direction are of the mean.", "Branches are counted from the lowest at each wavevector.", "The phonons' mesh has 135 wavevectors, and a listed mode's share of the heat is that of all its equivalent wavevectors together. The modes nearest Γ also stand for the longer waves that the mesh misses, so their shares, and those of the lowest frequencies, depend on the mesh.", "Tunnelling between branches is in the conductivity, and is left out of the shares of the heat and of the medians.", "An element's sites are numbered in the order in which the structure lists them.", "The heat capacity and the diffusivity too are the vibrations' alone.", "Wavevectors q are in the reciprocal axes of the conventional cell.", "The remaining notes are on the crystal's structure and ground state.", "The gap in r²SCAN is typically 20 to 30% too narrow, by our tests.", "r²SCAN can choose the wrong magnetic order, or give one to a crystal that really has none."], "caution": "The crystal's structure or ground state is in some doubt; see the notes after the results.", "structure": {"cell": {"a": 13.519, "c": 3.786}, "sites": [["Gd", "6h", 0.0555, 0.2898, 0.25], ["Gd", "6h", 0.118, 0.6028, 0.25], ["O", "6h", 0.4275, 0.0147, 0.25], ["Se", "6h", 0.487, 0.2814, 0.25], ["F", "6h", 0.0667, 0.7514, 0.25], ["F", "6h", 0.2089, 0.1071, 0.25]], "relaxed_in": "r²SCAN", "starting_structure": "a calculated one from the Materials Project"}, "values": {"conductivity_W_per_m_K": 3.3, "conductivity_by_axis_W_per_m_K": {"a": 2.0, "b": 2.0, "c": 6.0}, "isotopically_pure_conductivity_W_per_m_K": 3.4, "conductivity_in_100_nm_grains_W_per_m_K": 2.4, "conductivity_by_axis_within_one_100_nm_grain_W_per_m_K": {"a": 1.3, "b": 1.3, "c": 4.7}, "frequency_below_which_heat_is_carried_in_100_nm_grains_cm-1": {"50%": 66, "90%": 143}, "percent_of_heat_by_the_lowest_three_branches_in_100_nm_grains": 44, "lattice_thermal_diffusivity_mm2_per_s": 1.5, "isochoric_heat_capacity_MJ_per_m3_K": 2.21, "heat_carriers": {"median_free_path_nm": 28, "median_speed_km_per_s": 2.2, "median_lifetime_ps": 12, "percent_of_heat_capacity_that_carries_half_the_heat": 0.89}, "heat_carriers_along_the_best_direction": {"median_speed_km_per_s": 1.6, "median_lifetime_ps": 8.4, "percent_of_heat_capacity_that_carries_half_the_heat": 1.7}, "heat_carriers_along_the_worst_direction": {"median_speed_km_per_s": 1.7, "median_lifetime_ps": 26, "percent_of_heat_capacity_that_carries_half_the_heat": 0.15}, "frequency_below_which_heat_is_carried_cm-1": {"50%": 50, "90%": 132}, "percent_of_heat_by_frequency_cm-1": {"0 to 40": 35, "40 to 60": 25, "60 to 80": 12, "80 to 100": 10, "100 to 120": 5, "120 to 140": 5, "140 to 160": 3, "160 to 180": 1, "over 180": 4}, "percent_of_heat_by_branch": {"1": 18, "2": 18, "3": 21, "4": 6, "5": 4, "6": 3, "7 to 108": 30}, "modes_that_carry_the_most_heat": [{"branch": 3, "at": "q = (1/3, 0, 0)", "equivalent_wavevectors": 6, "frequency_cm-1": 41, "speed_km_per_s": 3.5, "lifetime_ps": 28, "percent_of_heat": 7.8}, {"branch": 2, "at": "q = (1/3, 0, 1/15)", "equivalent_wavevectors": 12, "frequency_cm-1": 30, "speed_km_per_s": 2.5, "lifetime_ps": 31, "percent_of_heat": 7.0}, {"branch": 3, "at": "q = (0, 0, 1/15)", "equivalent_wavevectors": 2, "frequency_cm-1": 30, "speed_km_per_s": 5.1, "lifetime_ps": 66, "percent_of_heat": 6.8}, {"branch": 1, "at": "q = (1/3, 0, 0)", "equivalent_wavevectors": 6, "frequency_cm-1": 23, "speed_km_per_s": 2.2, "lifetime_ps": 53, "percent_of_heat": 5.8}, {"branch": 1, "at": "q = (1/3, 0, 1/15)", "equivalent_wavevectors": 12, "frequency_cm-1": 27, "speed_km_per_s": 2.3, "lifetime_ps": 25, "percent_of_heat": 4.6}, {"branch": 2, "at": "q = (1/3, 0, 2/15)", "equivalent_wavevectors": 12, "frequency_cm-1": 39, "speed_km_per_s": 2.3, "lifetime_ps": 20, "percent_of_heat": 2.8}, {"branch": 2, "at": "q = (1/3, 0, 0)", "equivalent_wavevectors": 6, "frequency_cm-1": 25, "speed_km_per_s": 2.5, "lifetime_ps": 18, "percent_of_heat": 2.5}, {"branch": 7, "at": "q = (1/3, 0, 2/15)", "equivalent_wavevectors": 12, "frequency_cm-1": 69, "speed_km_per_s": 3.3, "lifetime_ps": 8.8, "percent_of_heat": 2.5}], "heat_capacity_weighted_anharmonic_linewidth_percent_of_frequency": 1.9, "cubic_forces_at_classical_thermal_displacements_percent_of_harmonic": 15, "four_phonon_percent_of_heat_carrying_phonons_scattering": 5, "tunnelling_percent_of_conductivity": 11}, "ground_state": {"method": "r²SCAN", "program": "dft", "energy_above_hull_meV_per_atom": 0, "magnetic_order": "antiferromagnetic", "kind_of_order_is_decided_in_this_method": false}, "notes_on_the_results": {"notes": ["The forces are those of the antiferromagnetic state that was calculated, at 0 K. Its spins then have less symmetry than the crystal, so the fit averages the force constants over their domains, and misses the harmonic forces by 0.3%. Heat that the spins carry is left out, and so is their scattering of phonons. That scattering would lower the lattice's part, above all where the spins are disordered. In our test at 300 K, MnF₂, MnO and MnTe, and NiO and Fe₂O₃ with a U, came out at 0.7 to 1.4 times their measured conductivities, but Cr₂O₃ at 3.4 times.", "The conductivity would be 5% higher without four-phonon scattering, and 1% higher in the relaxation-time approximation.", "Our own correction for the longest sound waves, which phono3py's mesh samples poorly, gives 13% of the conductivity.", "The grains' walls are taken to scatter every phonon. The conductivity in grains includes 0.36 W/(m K) of tunnelling, which was calculated again with the walls' scattering added to the modes' widths. The values by axis within one grain include tunnelling.", "Tunnelling isn't calculated again for the mean values without four-phonon scattering and with one isotope of each element, but is held at 0.37 W/(m K).", "By the fitted force constants, the lowest optical mode at Γ is 56 cm⁻¹, moving the atoms mostly perpendicular to c, with 84% of its kinetic energy on Gd (42% on Gd2 and 42% on Gd1); and the lowest mode of the waves that double the cell, at M, is 30 cm⁻¹, moving the atoms mostly perpendicular to c, with 73% of its kinetic energy on Gd (39% on Gd2 and 34% on Gd1) and 17% on Se. Under 40 cm⁻¹ the fit can be off by tens of cm⁻¹, and can hide a weak instability. A mode can be low because its atoms are heavy, so these shares needn't show which atom is held most loosely.", "A separate calculation of its harmonic spectrum, by frozen waves, found no imaginary mode at its own wavevectors.", "The remaining notes are on the crystal's structure and ground state.", "The magnetic order is undecided, since the lowest states are too close to rank with confidence."]}, "run_times": {"this_property": ["Drawing of randomly displaced supercells: 3 s on 4 vCPUs (AMD EPYC).", "r²SCAN single point, 44 runs (spin-polarised): from 37 s (108 atoms, 2 k-points) to 4.5 min (180 atoms, 4 k-points) on 16 vCPUs (AMD EPYC), summing to 65 min.", "PBEsol single point, 2 runs (36 atoms, spin-polarised): 37 s (24 k-points) and 63 s (84 k-points) on 16 vCPUs (AMD EPYC).", "PBEsol relaxation (36 atoms, 24 k-points, spin-polarised, 6 steps): 38 s on 16 vCPUs (AMD EPYC).", "PBEsol single point with band energies, 2 runs (36 atoms, 84 k-points, spin-polarised): 1.9 min (bands at 35 k-points) and 3.1 min (bands at 87 k-points) on 16 vCPUs (AMD EPYC).", "PBEsol DFPT permittivity and Born charges with their ground state (36 atoms, 32 k-points, further k-points of its own for the field's response, spin-polarised): 14 min on 16 vCPUs (AMD EPYC).", "phono3py and FourPhonon, phonon Boltzmann transport with three-phonon scattering and randomly sampled four-phonon processes, after a fit of force constants to given forces (36 atoms, 135 three-phonon q-points): 8.9 min on 16 vCPUs (AMD EPYC).", "Together these used 25 vCPU-hours."]}}